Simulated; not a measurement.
{"formula": "YPdZn4", "space_group": "Cmcm", "property": "relaxed structure and formation energy", "method": {"name": "r²SCAN", "program": "dft", "known_error": "On alloys and other crystals with few anions or none in our tests, it missed measured formation enthalpies by 0.05 eV per atom and volumes by 1.5% on average. Its competing phases and elements may have used any of our builds. Put on one zero, their energies agreed within 0.13 meV per atom in nine of ten, but about one magnetic run in fifty ended in another state."}, "notes": ["A learned potential took the relaxation's first steps, and DFT finished it. No distortion of lower symmetry was looked for, except any that an order of spins or orbitals brings, so the crystal may be unstable against one.", "The hull is built from a list of measured and predicted phases of these elements, in the same method. Most of those were relaxed by a learned potential and then loosely by DFT, which in a few left the potential's cell as it was.", "In our tests the cohesive energies of 22 transition metals missed by 0.4 eV per atom on average, and a compound carries its elements' errors in proportion.", "The states at the Fermi level are averaged over about 0.1 eV.", "A label such as Zn1 counts that element's sites, in the structure's order.", "The formation energy is relative to hcp Y (ferromagnetic in r²SCAN, unlike the real metal; the moments lower that metal by about 40 meV per Y atom), fcc Pd (ferromagnetic in r²SCAN, unlike the real metal; the moments lower that metal by about 10 meV per Pd atom) and hcp Zn.", "Our list of phases has no other structure of this formula, so none was compared."], "values": {"formation_energy_eV_per_atom": -0.401, "energy_above_hull_meV_per_atom": 105, "cohesive_energy_eV_per_atom": 2.75, "band_gap_eV": 0.0, "states_at_fermi_level_per_eV_per_atom": 0.46, "unenhanced_sommerfeld_coefficient_mJ_per_K2_per_mol_of_atoms": 1.09, "density_g_per_cm3": 7.3, "volume_Å3_per_atom": 17.31, "magnetic_order": "none", "dimensions_of_bonding": 3, "is_polar": false, "nearest_neighbours_Å": {"Zn–Zn": 2.51, "Pd–Zn": 2.54, "Y–Zn": 2.96}, "neighbours": {"Y": "11 Zn at 2.96 to 3.37 Å and 2 Pd at 3.06 Å", "Pd": "7 Zn (2 at 2.54, 1 at 2.57 and 4 at 2.58 Å) and 2 Y at 3.06 Å", "Zn1": "8 Zn (2 at 2.69, 4 at 2.82 and 2 at 3.28 Å) and 4 Y at 3.21 Å [distorted cuboctahedron]", "Zn2": "1 Pd at 2.57 Å, 8 Zn (4 at 2.82 and 4 at 2.84 Å) and 3 Y (1 at 2.99 and 2 at 3.37 Å) [distorted cuboctahedron]", "Zn3": "4 Zn (1 at 2.51, 1 at 2.69 and 2 at 2.84 Å), 3 Pd (1 at 2.54 and 2 at 2.58 Å) and 2 Y at 2.96 Å"}, "shortest_distances_of_other_pairs_Å": {"Pd–Pd": 3.88}, "lowest_mixture_of_other_formulas": [{"formula": "YZn5", "space_group": "P6/mmm", "share_of_atoms": 0.5, "formation_energy_eV_per_atom": -0.345, "structure_is_from": "the Materials Project"}, {"formula": "YPd2Zn3", "space_group": "P6/mmm", "share_of_atoms": 0.5, "formation_energy_eV_per_atom": -0.668, "structure_is_by_analogy": true}], "energy_above_that_mixture_meV_per_atom": 105}, "structure": {"cell": {"a": 4.03, "b": 15.723, "c": 6.558}, "sites": [["Y", "4c", 0, 0.3802, 0.25], ["Pd", "4c", 0, 0.7335, 0.25], ["Zn", "4a", 0, 0, 0], ["Zn", "4c", 0, 0.5702, 0.25], ["Zn", "8f", 0, 0.1692, 0.0589]], "relaxed_in": "r²SCAN", "before_relaxation": {"source": "a calculated one from the Alexandria database", "space_group": "Cmcm", "cell": {"a": 4.081, "b": 15.77, "c": 6.683}, "sites": [["Y", "4c", 0, 0.3792, 0.25], ["Pd", "4c", 0, 0.734, 0.25], ["Zn", "4a", 0, 0, 0], ["Zn", "4c", 0, 0.5697, 0.25], ["Zn", "8f", 0, 0.1697, 0.0582]]}}, "notes_on_the_results": {"notes": ["No lower state came from starting with parallel or opposed spins."]}, "run_times": {"relaxation_and_ground_state": ["The learned potential PET-MAD, first guess at the structure, which DFT may not use (12 atoms): 14 s on 4 vCPUs (AMD EPYC).", "r²SCAN single point, 8 runs (12 atoms): from 16 s (192 k-points, light settings) to 50 s (162 k-points, spin-polarised, light settings) on 4 vCPUs (Intel Xeon), summing to 3.5 min.", "r²SCAN single point, 5 runs: from 16 s (12 atoms, 480 k-points) to 51 s (24 atoms, 96 k-points, spin-polarised, light settings) on 16 vCPUs (Intel Xeon), summing to 2.9 min.", "r²SCAN relaxation (12 atoms, 200 k-points, 8 steps): 25 s on 16 vCPUs (Intel Xeon).", "r²SCAN single point with band energies (12 atoms, 240 k-points, bands at 217 k-points): 24 s on 16 vCPUs (Intel Xeon).", "Together these used 74 vCPU-minutes."]}}